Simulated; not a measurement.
{"formula": "SnSb2O3Br2", "space_group": "P2_1/m", "property": "Mössbauer parameters", "of": {"nucleus": "119Sn"}, "method": {"name": "r²SCAN+rVV10", "program": "dft", "known_error": "In our tests its isomer shifts missed 27 measured ones by 0.12 mm/s on average, and its splittings were typically a quarter off, and too large for tin(II)."}, "notes": ["The parameters are for atoms at rest. Velocities are for the γ ray of 23.87 keV. The splitting has the sign of eQVzz, for the excited level's tabulated quadrupole moment Q of −132 mb (Stone, IAEA, INDC(NDS)-0833, 2021).", "The isomer shift is against CaSnO₃ or SnO₂, from the density at the nucleus by a straight line that is fitted to the measured shifts of 27 sites. How well it ranks similar crystals hasn't been tested.", "Spin–orbit coupling is left out, which can move the gradients at and beside Sn and Sb. In our tests it moved some heavy elements' by next to nothing, and Bi's in Bi₂Se₃ by over half.", "The remaining notes are on the crystal's structure and ground state.", "The gap in r²SCAN+rVV10 is typically 20 to 30% too narrow, by our tests."], "values": {"sites": {"Sn": {"isomer_shift_mm_per_s": 3.35, "quadrupole_splitting_mm_per_s": 1.67, "Vzz_1e21_V_per_m2": -19.6, "asymmetry": 0.43, "Vzz_axis": "along a"}}}, "structure": {"cell": {"a": 6.336, "b": 7.781, "c": 8.226, "beta": 108.36}, "sites": [["Sn", "2e", 0.0937, 0.25, 0.0656], ["Sb", "4f", 0.3842, 0.0278, 0.7954], ["O", "2e", 0.532, 0.25, 0.8209], ["O", "4f", 0.3244, 0.0615, 0.0257], ["Br", "2e", 0.3626, 0.25, 0.4035], ["Br", "2e", 0.9736, 0.25, 0.6861]], "relaxed_in": "r²SCAN+rVV10", "starting_structure": "a calculated one from the Open Quantum Materials Database"}, "ground_state": {"method": "r²SCAN+rVV10", "program": "dft", "energy_above_hull_meV_per_atom": 77, "magnetic_order": "none"}, "notes_on_the_results": {"notes": ["By Löwdin's projections, Sn's valence shell holds 1.78 s and 1.48 p electrons, of which the p orbital along the axis of Vzz holds 0.63 electrons, and the two across it 0.42 each on average. These counts move charge from anions to cations, so they compare only between sites with like neighbours, and to about 0.03 electron. In our tests such counts followed large changes of a gradient, but not always those of about 10%. In a few test crystals an s electron was worth about +3.6 mm/s of shift, and a p electron −0.4.", "The remaining notes are on the crystal's structure and ground state.", "The crystal's relaxation began in space group P-1 with 16 atoms in the primitive cell, and ended within 0.03 Å of the higher symmetry of space group P2_1/m."]}, "run_times": {"this_property": ["r²SCAN+rVV10 single point with electric field gradients (16 atoms, 120 k-points): 14 s on 16 vCPUs (AMD EPYC).", "r²SCAN+rVV10 single point (16 atoms, 120 k-points): 33 s on 16 vCPUs (Intel Xeon).", "Together these used 13 vCPU-minutes."]}}